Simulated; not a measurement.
{"formula": "RbTmZnTe3", "space_group": "Cmcm", "property": "refractive index and optical absorption", "method": {"name": "r²SCAN+rVV10 by independent particles, moved to HSE06's gap, without excitons, local fields, phonons or spin–orbit coupling", "program": "our DFT code", "known_error": "We have no test with 4f electrons held in the core, and in our tests on 54 other crystals with direct gaps over 1.2 eV, it missed the refractive index measured below the gap by 3% on average."}, "notes": ["If p, d or f levels of Te form a band edge, spin–orbit coupling mixes them, which can brighten a weak or forbidden transition, though not one that parity forbids, and can shrink the spread between polarisations. The 4f electrons of Tm are held in the core, so every transition from or to them is missing, and the real crystal can absorb light below these onsets.", "The onsets share the error of HSE06's gap. In our tests on six semiconductors with 4f electrons in the core, HSE06's gap was narrower than the measured one, mostly an edge of absorption, by 0.35 eV on average and by up to 0.6.", "The remaining notes are on the crystal's structure and ground state.", "Tm is calculated as trivalent, with its 4f electrons held in the core, so their moment and levels are left out. Its PAW file is pslibrary's, regenerated with an added f projector that was set by agreement with VASP.", "Tm's empty 4f level may really lie below the conduction band, and narrow the gap.", "The gap in r²SCAN+rVV10 is typically 20 to 30% too narrow, by our tests.", "With spin–orbit coupling a gap in r²SCAN+rVV10 is usually too narrow, so it needn't be nearer the real one than the gap without.", "The ground state's values with spin–orbit coupling are our DFT code's without it, plus the changes that VASP finds in r²SCAN, since our DFT code can't add it with our PAW files that hold 4f electrons in the core."], "caution": "Some of these results are doubtful; see the notes after them.", "values": {"refractive_index_at_long_wavelengths": 2.55, "electronic_permittivity": 6.48, "refractive_index_at_589_nm": 2.81, "refractive_index_at_589_nm_by_polarisation": {"along a": 2.93, "along b": 2.63, "along c": 2.87}, "birefringence_at_long_wavelengths": 0.17, "birefringence_at_589_nm": 0.294, "abbe_number": null, "onset_of_direct_absorption_at_1_per_μm_eV": 2.34, "onset_above_band_gap_eV": 0.26, "onset_of_direct_absorption_at_10_per_μm_eV": 2.95, "direct_absorption_at_589_nm_per_μm": 0, "efficiency_of_an_ideal_solar_cell_0.5_μm_thick_by_direct_absorption_percent": 13.7}, "structure": {"cell": {"a": 4.336, "b": 15.971, "c": 11.477}, "sites": [["Rb", "4c", 0, 0.2518, 0.25], ["Tm", "4a", 0, 0, 0], ["Zn", "4c", 0, 0.5389, 0.25], ["Te", "4c", 0, 0.9359, 0.25], ["Te", "8f", 0, 0.3729, 0.5567]], "relaxed_in": "r²SCAN+rVV10", "starting_structure": "a calculated one from the Open Quantum Materials Database"}, "ground_state": {"method": "r²SCAN+rVV10", "program": "our DFT code", "energy_above_hull_meV_per_atom": 0, "magnetic_order_without_4f_moments": "none"}, "notes_on_the_results": {"notes": ["Every transition is moved up by 0.39 eV, which makes the least direct gap 2.09 eV, as in HSE06. That is also its band gap.", "The transition across r²SCAN+rVV10's least direct gap, at Γ, is forbidden or nearly so: its Kane energy 2|p|²/m is under 0.01 eV. The first transition at that point whose mean Kane energy is 1 eV or more lies 0.41 eV higher.", "Some polarisation reaches 1 per μm at 2.25 eV, and at 2.90 eV all of them do, a spread of 0.65 eV. By axis, it is first reached at 2.25 eV along a, 2.50 eV along b and 2.90 eV along c.", "Up to 9 eV, the mean ε₂, smoothed by 0.1 eV, has peaks of 11 at 4.0 eV, 9.3 at 4.7 eV and 9.0 at 6.4 eV.", "The mean index rises by 0.2751 from 656 to 486 nm, for an Abbe number of 6.6, which doesn't count, since the crystal absorbs at or near those wavelengths.", "Sunlight (AM1.5G) offers 12.7 mA/cm² above the band gap of 2.09 eV, of which a film 500 nm thick on a mirror, with no reflection at its front, absorbs 8.4. With only the radiative loss of a perfect absorber with that gap, a film's efficiency would be 13.7%.", "Spin–orbit coupling, which is left out, narrows the least direct gap by an estimated 0.23 eV, and may move the onsets by as much.", "The remaining notes are on the crystal's structure and ground state.", "The ground state's band edges weren't searched for again with spin–orbit coupling, so its gap with that may be too wide."]}, "run_times": {"this_property": ["Our DFT code, HSE06 single point with band energies (12 atoms, 24 k-points, bands at 3 k-points): 2.0 min on 16 vCPUs (Intel Xeon).", "Our DFT code, r²SCAN+rVV10 single point with independent-particle optics (12 atoms, 81 k-points, 159 bands, k·p interpolation between the k-points): 3.0 min on 4 vCPUs (Intel Xeon).", "Our DFT code, r²SCAN+rVV10 single point with independent-particle optics (12 atoms, 81 k-points, 1 k-point for the optics, 34 empty bands): 79 s on 4 vCPUs (Intel Xeon).", "Together these used 49 vCPU-minutes."]}}